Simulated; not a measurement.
{"material": "amorphous Si₅₈H₄₂ at 2.048 g/cm³", "nominal_atomic_percent": {"H": 42.0, "Si": 58.0}, "how_its_cells_were_made": "Learned potentials (NEPs) cooled 6 melts of about 143 atoms (starting temperature 1900 to 2100 K) at 4.2 to 280 K/ps, at the stated density. Of several coolings of each, the amorphous one of lowest energy was annealed by the learned potential PET-MAD. The amorphous ones were 6 from NEP89. VASP, in r²SCAN+rVV10 without spin, then relaxed each glass's atoms at 0 K. Springs hindered gas molecules from forming while it was hot. The density is an input. So fast a quench leaves far more dangling bonds than a real film has, and the composition may really crystallise or unmix.", "cell": "Number 2 of 6. One cell's values scatter about the glass's.", "atoms_in_the_cell": {"H": 60, "Si": 83}, "structure": {"method": "A learned potential's quench, last relaxed in r²SCAN+rVV10 by our DFT code.", "cubic_cell_side_angstrom": 12.47, "positions_angstrom": {"H": [[5.66, 1.53, 6.35], [5.45, 11.05, 0.27], [1.96, 7.73, 9.06], [2.75, 7.12, 0.14], [3.01, 9.11, 0.32], [12.25, 5.81, 10.24], [5.03, 12.22, 5.06], [3.49, 10.73, 4.5], [11.83, 11.15, 4.33], [0.99, 1.74, 9.67], [4.15, 7.56, 9.67], [3.36, 2.06, 6.34], [2.53, 10.94, 6.4], [5.95, 12.0, 7.21], [1.9, 8.71, 6.87], [2.0, 11.15, 12.2], [2.54, 2.92, 8.67], [4.46, 10.19, 1.97], [1.28, 4.75, 9.51], [6.78, 8.37, 0.0], [4.66, 8.6, 11.39], [8.43, 5.08, 2.08], [8.15, 8.67, 8.66], [1.07, 3.06, 0.46], [1.7, 8.65, 11.18], [2.14, 2.72, 4.17], [0.25, 5.75, 8.36], [8.97, 7.5, 4.69], [5.92, 6.81, 8.22], [3.42, 0.56, 3.44], [11.26, 1.87, 8.64], [0.18, 3.28, 8.54], [6.57, 7.4, 2.61], [7.15, 10.19, 1.29], [8.66, 6.17, 8.93], [3.92, 10.17, 11.04], [4.3, 7.01, 3.34], [9.04, 6.66, 6.93], [9.89, 7.1, 10.91], [2.3, 4.53, 4.64], [6.68, 9.82, 10.2], [5.92, 4.99, 9.39], [5.07, 11.33, 9.35], [1.24, 3.93, 6.52], [10.19, 9.37, 5.54], [8.1, 12.31, 7.08], [3.53, 0.06, 11.03], [9.43, 10.48, 7.54], [10.42, 5.5, 7.76], [2.43, 6.29, 2.78], [6.75, 7.41, 10.15], [8.48, 11.07, 10.83], [10.36, 4.76, 9.99], [1.43, 10.67, 5.44], [5.8, 0.91, 8.61], [7.57, 0.05, 9.17], [2.69, 6.76, 4.86], [3.7, 1.56, 9.47], [7.77, 10.28, 6.92], [4.84, 8.05, 1.28]], "Si": [[12.22, 9.76, 0.98], [8.59, 11.87, 12.08], [4.53, 7.35, 8.25], [10.43, 11.27, 0.91], [2.87, 11.2, 10.99], [10.65, 5.1, 4.36], [11.06, 8.58, 2.57], [7.57, 8.64, 10.04], [9.23, 7.9, 1.26], [7.86, 2.64, 2.4], [11.54, 8.62, 8.32], [8.14, 7.23, 5.91], [9.05, 1.57, 11.43], [1.54, 10.98, 9.12], [8.04, 0.44, 5.72], [7.68, 4.94, 11.54], [3.18, 9.47, 1.73], [7.53, 2.88, 0.07], [1.4, 10.84, 2.19], [4.38, 1.72, 3.39], [11.33, 0.88, 1.25], [4.8, 11.39, 7.89], [8.58, 1.14, 9.23], [10.64, 0.53, 8.42], [6.37, 0.82, 2.54], [8.28, 4.18, 4.19], [0.97, 0.85, 6.32], [2.61, 12.05, 7.38], [9.91, 1.55, 2.9], [8.93, 4.87, 9.57], [7.82, 9.45, 2.39], [12.09, 4.67, 2.52], [9.0, 5.64, 0.82], [2.65, 4.32, 9.13], [4.77, 9.25, 6.98], [5.7, 4.57, 1.73], [0.6, 10.34, 4.28], [1.89, 5.62, 5.56], [9.77, 10.51, 3.05], [6.67, 5.63, 5.1], [12.46, 6.13, 11.67], [11.35, 12.23, 6.35], [11.6, 2.77, 3.82], [1.36, 8.82, 8.25], [6.34, 9.66, 4.16], [9.42, 8.44, 11.42], [3.34, 5.6, 7.34], [9.89, 12.34, 4.51], [5.41, 7.82, 12.4], [0.31, 8.45, 11.67], [3.71, 3.49, 2.11], [5.15, 1.88, 9.51], [1.72, 1.72, 0.16], [7.0, 9.17, 6.32], [2.14, 5.77, 12.42], [11.58, 6.42, 7.71], [1.04, 0.62, 2.05], [5.93, 3.81, 8.49], [11.2, 9.55, 10.42], [6.39, 12.19, 0.42], [10.81, 3.38, 5.95], [0.32, 8.1, 4.0], [5.73, 1.63, 11.76], [6.36, 11.98, 4.44], [5.14, 4.46, 6.41], [11.1, 4.66, 0.42], [5.69, 6.33, 3.13], [0.3, 1.22, 10.89], [3.78, 2.59, 12.45], [8.12, 3.17, 8.21], [3.66, 4.54, 11.21], [4.64, 2.34, 5.64], [11.92, 11.72, 9.92], [8.63, 2.71, 6.0], [10.64, 10.05, 6.78], [1.12, 1.64, 4.12], [4.06, 9.38, 4.74], [2.67, 7.94, 3.46], [11.11, 2.43, 11.96], [12.17, 6.47, 5.49], [5.54, 5.56, 12.07], [1.91, 4.96, 2.11], [0.26, 2.94, 7.12]]}}, "density": {"method": "It's an input.", "g_per_cm3": 2.05}, "pressure": {"method": "The static pressure at that density, in r²SCAN+rVV10 by our DFT code.", "known_error": "It was within 1.5 GPa of VASP's in 19 films. It depends on the quench, and isn't a prediction of a deposited film's stress.", "gpa": 5.4}, "thermal_conductivity": {"method": "Calculated by the harmonic theory of Allen and Feldman, in r²SCAN+rVV10 without spin, by our plane-wave PAW DFT code. That relaxed the cell's atoms again at its volume, to 0.003 eV/Å, and found its force constants by perturbation theory, at 500 eV and the k-point (¼, ¼, ¼). They were interpolated to 4×4×4 wavevectors, with the long-ranged forces of the Born charges. A mode's diffusivity sums its couplings to the others by the heat flux, and we gave that sum's delta function a Gaussian's standard deviation of 1.1 meV, which is four spacings of the lower half of the modes. The modes have Bose–Einstein statistics, and the structure is frozen at every temperature. Anharmonicity, the long free paths of sound waves, any electrons' heat and a film's interfaces are left out.", "known_error": "It failed its check, and can read far too low. For 17 films of silicon nitride, silicon and carbon at room temperature, it gave a median 0.7 of the measured value, and 0.4 to 1.0 for eight in ten. It told them apart no better than one constant does. Hydrogenated silicon came out at a third of the measured value, and a bulk diamond-like carbon at under a tenth. Three carbon films read 0.8 to 1.5 at room temperature, and 0.4 to 0.9 at 100 K.", "at_300_k_w_per_m_k": 0.536, "along_x_y_and_z_at_300_k_w_per_m_k": [0.559, 0.512, 0.536], "by_temperature_w_per_m_k": {"100 K": 0.329, "150 K": 0.416, "200 K": 0.472, "250 K": 0.51, "300 K": 0.536, "400 K": 0.567, "500 K": 0.584, "600 K": 0.595}}, "dielectric_response": {"method": "Perturbation theory in r²SCAN+rVV10 by our DFT code, on a shifted 2×2×2 mesh, with the ions' part from the harmonic modes at Γ. One soft mode can dominate that part in a cell.", "known_error": "These weren't checked against measurements, and defect levels in a quenched cell's gap can inflate them. In 16 cells the electronic constant was a median 7% above that of a method in VASP, and the static one 11%.", "electronic_dielectric_constant": 10.9, "static_dielectric_constant": 14.4, "mean_born_charges_e": {"H": -0.62, "Si": 0.45}}, "run_times": ["r²SCAN+rVV10 relaxation, perturbation theory with a field and Allen–Feldman sums in our DFT code (143 atoms): 2,054 s on 16 vCPUs (AMD EPYC)."]}